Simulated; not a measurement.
{"formula": "InPaI6", "space_group": "C2/m", "property": "band gap", "method": {"name": "HSE06, without phonons or spin–orbit coupling, but for the values that name the coupling", "program": "dft", "known_error": "In our three tests on gaps that end in an empty f level, HSE06 without spin–orbit coupling lay 0 to 1.1 eV above the measured optical gap."}, "notes": ["HSE06's band edges were sought on its k-mesh, at points where the ground state's bands lie at or near their edges, and where its own levels pointed to a narrower gap. So a place that symmetry doesn't fix is usually taken from those bands, and is only rough.", "The change that spin–orbit coupling makes to the gap is from HSE06 made self-consistent with it.", "Coordinates of k are in the reciprocal axes of the conventional cell.", "The remaining notes are on the crystal's structure and ground state.", "Few compounds of Pa have been made, so a missing competing phase is likelier than usual."], "values": {"band_gap_eV": 1.68, "gap_type": "indirect", "valence_top_at": "near k = (0, 0.22, 0.5)", "conduction_bottom_at": "zone-boundary point k = (0.5, 0.5, −0.5)", "least_direct_gap_eV": 1.8, "least_direct_gap_at": "near k = (0, 0.33, 0.5)", "band_gap_with_spin_orbit_eV": 1.53, "least_direct_gap_with_spin_orbit_eV": 1.63}, "structure": {"cell": {"a": 7.939, "b": 12.377, "c": 7.67, "beta": 106.4}, "sites": [["In", "2a", 0, 0, 0], ["Pa", "2d", 0, 0.5, 0.5], ["I", "4i", 0.2432, 0, 0.7099], ["I", "8j", 0.2063, 0.3325, 0.7418]], "relaxed_in": "r²SCAN+rVV10", "starting_structure": "a calculated one from the Alexandria database"}, "ground_state": {"method": "r²SCAN+rVV10", "program": "dft", "energy_above_hull_meV_per_atom": 22, "band_gap_eV": 0.93, "band_gap_with_spin_orbit_eV": 0.79, "magnetic_order": "none"}, "notes_on_the_results": {"notes": ["The coupling changes the ground state's gap by at most a third, and on average narrows its direct gaps by under a third of the least one, so the bands are taken not to be inverted by it."]}, "run_times": {"this_property": ["HSE06 single point with band energies, 3 runs (8 atoms): from 71 s (18 k-points, bands at 8 k-points) to 3.2 min (45 k-points, bands at 9 k-points) on 16 vCPUs (AMD EPYC), summing to 5.6 min.", "HSE06+SOC single point with band energies (8 atoms, 3×3×3 k-mesh, bands at 3 k-points): 6.5 min on 32 vCPUs (Intel Xeon).", "Together these used 5.0 vCPU-hours."]}}